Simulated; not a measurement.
{"formula": "SrSn4Te6", "space_group": "P1", "property": "effective masses", "method": {"name": "r²SCAN+rVV10 without spin–orbit coupling or phonons, as the bare bands' conductivity masses, averaged over each edge's carriers at 300 K", "program": "The DFT code and BoltzTraP2 26.3.1", "known_error": "In our tests against HSE06 with spin–orbit coupling, r²SCAN's mean masses were 8% off for the electrons of 12 semiconductors and 13% off for the holes of nine, which were mostly too light."}, "notes": ["A carrier's mass is the harmonic mean over directions.", "The distance to the next band is the least at one k-point, among the states within 0.1 eV of the edge.", "Spin–orbit coupling on its heavy atoms can change the masses markedly.", "Coordinates of k are in the reciprocal axes of the conventional cell."], "caution": "The crystal's structure or ground state is in some doubt; see the notes after the results.", "structure": {"cell": {"a": 6.584, "b": 6.506, "c": 9.455, "alpha": 77.3, "beta": 76.31, "gamma": 83.43}, "sites": [["Sr", "1a", 0, 0, 0], ["Sn", "1a", 0.0875, 0.5368, 0.6503], ["Sn", "1a", 0.3386, 0.1929, 0.2315], ["Sn", "1a", 0.5983, 0.0577, 0.6539], ["Sn", "1a", 0.7262, 0.6356, 0.3169], ["Te", "1a", 0.0817, 0.5087, 0.947], ["Te", "1a", 0.1524, 0.1049, 0.6283], ["Te", "1a", 0.2738, 0.721, 0.3397], ["Te", "1a", 0.5085, 0.9309, 0.0021], ["Te", "1a", 0.6497, 0.5893, 0.6433], ["Te", "1a", 0.7489, 0.1799, 0.314]], "relaxed_in": "r²SCAN+rVV10", "starting_structure": "a calculated one from the Alexandria database"}, "values": {"electron_mass_mₑ": 0.36, "electron_masses_by_direction_mₑ": {"at 14° from the normal to the ab plane": 0.14, "at 24° from b": 1.6, "at 21° from [1−10]": 3.0}, "electron_density_of_states_mass_mₑ": 1.6, "effective_density_of_conduction_states_at_300_K_per_cm3": 5e+19, "conduction_bottom_at": "near k = (0.21, 0.27, −0.04)", "distance_to_the_next_conduction_band_eV": 0.73, "hole_mass_mₑ": 0.53, "hole_masses_by_direction_mₑ": {"at 10° from the normal to the bc plane": 0.29, "at 26° from [01−1]": 0.84, "at 5° from [011]": 0.93}, "hole_density_of_states_mass_mₑ": 0.76, "effective_density_of_valence_states_at_300_K_per_cm3": 1.7e+19, "valence_top_at": "near k = (0.51, 0.44, 0.49)", "distance_to_the_next_valence_band_eV": 0.61}, "ground_state": {"method": "r²SCAN+rVV10", "program": "dft", "energy_above_hull_meV_per_atom": 101, "magnetic_order": "none"}, "notes_on_the_results": {"notes": ["The remaining notes are on the crystal's structure and ground state.", "The crystal's relaxation moved far from the starting structure.", "In r²SCAN+rVV10, a gap as narrow as this crystal's is often half the real one, or less."]}, "run_times": {"this_property": ["r²SCAN+rVV10 single point with band energies, 6 runs (11 atoms, 72 k-points): from 12 s (bands at 1 k-point) to 42 s (bands at 320 k-points) on 16 vCPUs, summing to 3.2 min.", "BoltzTraP2, band interpolation and Boltzmann transport (11 atoms, 2 bands, 598 irreducible k-points): 5 s on 4 vCPUs (AMD EPYC).", "Together these used 51 vCPU-minutes."]}}